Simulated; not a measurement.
{"formula": "NaGd2WO6", "space_group": "C2/m", "property": "relaxed structure and formation energy", "method": {"name": "r²SCAN+U (U = 3 eV on W)", "program": "dft", "known_error": "On oxides and halides with a U in our tests, it missed measured formation enthalpies by 0.03 eV per atom and volumes by 1% on average. Its competing phases and elements may have used any of our builds. Put on one zero, their energies agreed within 0.13 meV per atom in nine of ten, but about one magnetic run in fifty ended in another state."}, "notes": ["A learned potential took the relaxation's first steps, and DFT finished it. No distortion of lower symmetry was looked for, except any that an order of spins or orbitals brings, so the crystal may be unstable against one.", "The values with spin–orbit coupling rest on a further run, with no atom moved and the spins started along c. All the others leave it out.", "The hull is built from a list of measured and predicted phases of these elements, in the same method. Most of those were relaxed by a learned potential and then loosely by DFT, which in a few left the potential's cell as it was.", "The energies of the metals with a U, and of O₂, F₂ and Cl₂, each have a shift that is fitted to measured formation enthalpies.", "A label such as O1 counts that element's sites, in the structure's order.", "The formation energy is relative to bcc Na, ferromagnetic hcp Gd, W's fitted energy and O₂'s fitted energy.", "Our list of phases has no other structure of this formula, so none was compared.", "Its gap is called direct or indirect in the zone of the magnetic cell, which is twice as large as the crystal's primitive cell and folds its bands.", "The formation energy isn't corrected for spin–orbit coupling.", "The gap in r²SCAN+U may be too narrow, but a U on Mo or W can also open a gap in a crystal that is really a metal.", "The magnetic orders were compared without spin–orbit coupling, which is strong on W, and can change which is lowest.", "r²SCAN+U can choose the wrong magnetic order, or give one to a crystal that really has none."], "caution": "Some of these results are doubtful; see the notes after them.", "values": {"formation_energy_eV_per_atom": -2.943, "energy_above_hull_meV_per_atom": 113, "band_gap_eV": 1.97, "gap_is_direct": false, "least_direct_gap_eV": 2.01, "density_g_per_cm3": 7.71, "volume_Å3_per_atom": 13.29, "magnetic_order": "antiferromagnetic", "kind_of_order_is_decided_in_this_method": false, "net_moment_μB_per_formula_unit": 0.0, "band_gap_with_spin_orbit_eV": 1.95, "dimensions_of_bonding": 3, "is_polar": false, "nearest_neighbours_Å": {"W–O": 1.92, "Na–O": 2.22, "Gd–O": 2.28}, "neighbours": {"Na": "6 O (4 at 2.22 and 2 at 2.57 Å) [NaO₆ octahedron, uneven bonds, angles 83 to 97°]", "Gd": "5 O (1 at 2.28, 2 at 2.29 and 2 at 2.30 Å) [distorted GdO₅ square pyramid; 2 more O at 3.05 Å]", "W": "6 O (2 at 1.92 and 4 at 2.01 Å) [WO₆ octahedron, angles 86 to 94°]", "O1": "1 W at 1.92 Å, 1 Gd at 2.28 Å and 1 Na at 2.57 Å", "O2": "1 W at 2.01 Å, 1 Na at 2.22 Å and 2 Gd at 2.29 and 2.30 Å"}, "shortest_distances_of_other_pairs_Å": {"Gd–W": 3.28, "Na–Gd": 3.32, "Gd–Gd": 3.65, "Na–W": 3.99}, "lowest_mixture_of_other_formulas": [{"formula": "Gd6WO12", "space_group": "R-3", "share_of_atoms": 0.633, "formation_energy_eV_per_atom": -3.564, "structure_is_from": "the Materials Project"}, {"formula": "Na2WO4", "space_group": "Fd-3m", "share_of_atoms": 0.35, "formation_energy_eV_per_atom": -2.284, "structure_is_from": "the Materials Project"}, {"formula": "W", "share_of_atoms": 0.017}], "energy_above_that_mixture_meV_per_atom": 113}, "structure": {"cell": {"a": 9.978, "b": 5.676, "c": 5.605, "beta": 123.13}, "sites": [["Na", "2a", 0, 0, 0], ["Gd", "4i", 0.2484, 0, 0.7039], ["W", "2d", 0, 0.5, 0.5], ["O", "4i", 0.2936, 0, 0.1496], ["O", "8j", 0.084, 0.2595, 0.3501]], "relaxed_in": "r²SCAN+U (U = 3 eV on W)", "before_relaxation": {"source": "a calculated one from the Alexandria database", "space_group": "C2/m", "cell": {"a": 10.345, "b": 5.759, "c": 5.639, "beta": 122.16}, "sites": [["Na", "2a", 0, 0, 0], ["Gd", "4i", 0.2492, 0, 0.6984], ["W", "2d", 0, 0.5, 0.5], ["O", "4i", 0.3028, 0, 0.1437], ["O", "8j", 0.0898, 0.2606, 0.3577]]}}, "notes_on_the_results": {"notes": ["Through its 6 O, Na shares edges with 2 Gd, and corners with 6 Gd and 6 W. Through its 5 O, Gd shares edges with 1 Na, 2 Gd and 1 W, and corners with 3 Na and 3 W. Through its 6 O, W shares edges with 2 Gd, and corners with 6 Na and 6 Gd.", "The lowest calculated mixture of competing phases rests on the fitted energy of W, with which that metal's compounds are usually off by 0.1 eV for each of its atoms, and seldom by over 0.3. Alloys and other metal-rich compounds of W are left out in r²SCAN+U, and one of them might lower the mixture.", "The magnetic order is undecided, since the lowest states are too close to rank with confidence.", "Occupations of the d shells' natural orbitals, out of 1 for each spin, with U = 3 eV on W: W, majority 0.97, 0.39, 0.36, 0.30, 0.29 and minority 0.37, 0.36, 0.27, 0.26, 0.20.", "The electrons with a U may settle in several states, and this is the lowest that a search found in this cell."]}, "run_times": {"relaxation_and_ground_state": ["The learned potential PET-OMat, first guess at the structure, which DFT may not use (10 atoms): 8 s on 4 vCPUs (Intel Xeon).", "r²SCAN+U single point, 14 runs (spin-polarised): from 11 s (10 atoms, 4×4×4 k-mesh, light settings) to 45 s (10 atoms, 4×4×4 k-mesh) on 4 vCPUs (Intel Xeon), summing to 6.1 min.", "r²SCAN+U single point, 8 runs (spin-polarised): from 11 s (20 atoms, 32 k-points, light settings) to 45 s (20 atoms, 192 k-points) on 16 vCPUs (Intel Xeon), summing to 2.5 min.", "r²SCAN+U search for the lowest filling of the orbitals, 2 runs (spin-polarised, light settings): 36 s (20 atoms, 12 k-points) and 80 s (10 atoms, 16 k-points) on 4 vCPUs (Intel Xeon).", "r²SCAN+U relaxation, 3 runs (spin-polarised, 7 steps): from 14 s (10 atoms, 4×4×4 k-mesh) to 26 s (20 atoms, 36 k-points) on 16 vCPUs (Intel Xeon), summing to 60 s.", "r²SCAN+U single point with band energies, 3 runs (20 atoms, spin-polarised): from 8 s (24 k-points, bands at 12 k-points) to 73 s (192 k-points, bands at 145 k-points) on 16 vCPUs (Intel Xeon), summing to 2.1 min.", "r²SCAN+U+SOC single point with band energies (20 atoms, 24 k-points, bands at 12 k-points): 38 s on 16 vCPUs (Intel Xeon).", "Together these used 2.2 vCPU-hours."]}}